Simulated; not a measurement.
{"material": "amorphous Al₂Mg₂O₅ on InSb", "family": "amorphous insulators on silicon, germanium and other cubic channels", "design": {"channel": "InSb", "host": "Mg", "guest": "Al", "share": 0.5, "nitrogen": 0}, "what": "one periodic stack of amorphous Al₂Mg₂O₅ and InSb(001), with two interfaces", "formula": "Al50In48Mg50O137Sb40", "method": "A stack is periodic, with two abrupt interfaces on InSb(001), and has no native oxide, interlayer, hydrogen or fixed charge. Both of the channel's faces end in In. The insulator has just enough extra anions to take the electrons of the faces' cut bonds. The insulator was melted and quenched between the faces by the learned potential PET-MAD, with every mass set to 25 u, under restraints that keep the channel whole, its back bonds free of anions, the anions apart and the film unpolarised. Then r²SCAN relaxed it for up to about eight steps at one k-point, with the channel's inner planes held, and lined up the two sides by the potentials at their atoms. The insulator's edges are medians over 6 cells of the glass alone, which PET-MAD quenched and r²SCAN relaxed. They are from PBE0 with 1/ε∞ of exact exchange, in one snapshot of PET-MAD's zero-point and 300 K vibrations. The channel's edges are HSE06's at r²SCAN's lattice, with the valence edge raised as spin–orbit coupling raises r²SCAN's. The code is our DFT code, but for the channel's lattice and spin–orbit shift and the glass's ε∞, which are VASP's.", "check_against_measurements": {"summary": "This method failed its check, against internal photoemission from one group on 12 channels and photoemission from seven groups on silicon. Between channels, a change in the insulator's conduction edge over the channel's valence edge was 0.68 eV off (root mean square), where 0.5 was allowed and predicting no change gives 0.70. A change of insulator was 0.69 eV off for electrons, against 0.64, and 0.87 for holes, against 0.92. Without silica, both were about twice as far off as predicting no change. Against internal photoemission, the conduction edges of insulators other than silica lay 0.5 eV too low on silicon, on average, and 0.5 eV too high on germanium. Barriers for holes were 0.7 eV too high on average, and Al₂O₃'s and HfO₂'s on silicon 0.9 to 2.3 eV too high. Nine of the alloy channels weren't compared, SiGe among them. The channel's gap, which the barrier for electrons subtracts, is unchecked, as are the density, the permittivity and the bonds.", "properties": {}}, "caveats": ["The potential feels no long-range field, and it sets where the ions near the interface end up, and so the interface's dipole. Melting eight pairs again in r²SCAN moved their mean barriers by up to 0.7 eV, and the standard errors leave that out.", "A stack has a gap if r²SCAN gives it over 0.3 eV at its one k-point. The others are averaged in, and the mean is unsound if they are the majority.", "By our own rule, a cell is partly crystallised if its cations' strongest Bragg peak is over half a perfect crystal's. Glassy ones have 0.15 to 0.4 of it, and some lie between.", "The hybrid's gaps of these glasses can miss those of real films by about 2 eV either way. Silica's is 9.9 eV against a measured 8.9 (Afanas'ev and Stesmans, 2000)."], "caution": "Some of these results are doubtful; see the notes after them.", "against_photoemission": "This very pair wasn't compared. In the check's Al₂O₃ on InSb, the insulator's conduction edge over the channel's valence edge is 0.12 eV above one group's measured value, and the barrier for holes is 0.94 eV above what follows from that group's gap of the insulator. This design may miss by another amount.", "this_stack": {"electron_barrier_ev": 3.125, "hole_barrier_ev": 3.451, "r2scan_gap_at_one_k_point_ev": 0.958}, "mean_of_all_stacks": {"electron_barrier_ev": 3.139, "hole_barrier_ev": 3.437, "percent_with_a_gap": 90.0}, "partly_crystallised": false, "strongest_bragg_peak_of_the_cations": 0.215, "mean_atom_of_the_channel_faces": {"bonds_to_insulator_anions": 2.0, "bonds_to_insulator_cations": 0.688, "bonds_along_the_face": 0.0, "share_with_under_four_bonds": 0.125}, "largest_force_left_ev_angstrom": 0.176, "quench_ps": 13.8, "structure_from_learned_potential": {"lattice_angstrom": [[13.113, 0.0, 0.0], [0.0, 13.113, 0.0], [0.0, 0.0, 35.422]], "sites_fractional": [["In", 0.0246, 0.016, 0.4727], ["In", 0.2405, 0.2289, 0.4762], ["In", 0.0302, 0.5596, 0.4622], ["In", 0.234, 0.7763, 0.4541], ["In", 0.5129, 0.0517, 0.4621], ["In", 0.82, 0.2628, 0.4601], ["In", 0.5041, 0.5079, 0.4485], ["In", 0.7777, 0.7868, 0.4618], ["Sb", 0.1323, 0.3843, 0.426], ["Sb", 0.3608, 0.1338, 0.4156], ["Sb", 0.1078, 0.8931, 0.4111], ["Sb", 0.3748, 0.6443, 0.413], ["Sb", 0.6385, 0.3611, 0.4194], ["Sb", 0.906, 0.1211, 0.4142], ["Sb", 0.6304, 0.8993, 0.4174], ["Sb", 0.872, 0.6339, 0.4176], ["In", 0.0154, 0.2645, 0.371], ["In", 0.2498, 0.0015, 0.3685], ["In", 0.9984, 0.7507, 0.3687], ["In", 0.252, 0.5005, 0.3721], ["In", 0.501, 0.2526, 0.3712], ["In", 0.759, 0.0091, 0.3694], ["In", 0.513, 0.7618, 0.37], ["In", 0.7437, 0.4949, 0.3705], ["Sb", 0.125, 0.125, 0.3239], ["Sb", 0.375, 0.375, 0.3239], ["Sb", 0.125, 0.625, 0.3239], ["Sb", 0.375, 0.875, 0.3239], ["Sb", 0.625, 0.125, 0.3239], ["Sb", 0.875, 0.375, 0.3239], ["Sb", 0.625, 0.625, 0.3239], ["Sb", 0.875, 0.875, 0.3239], ["In", 0.0, 0.0, 0.2776], ["In", 0.25, 0.25, 0.2776], ["In", 0.0, 0.5, 0.2776], ["In", 0.25, 0.75, 0.2776], ["In", 0.5, 0.0, 0.2776], ["In", 0.75, 0.25, 0.2776], ["In", 0.5, 0.5, 0.2776], ["In", 0.75, 0.75, 0.2776], ["Sb", 0.125, 0.375, 0.2314], ["Sb", 0.375, 0.125, 0.2314], ["Sb", 0.125, 0.875, 0.2314], ["Sb", 0.375, 0.625, 0.2314], ["Sb", 0.625, 0.375, 0.2314], ["Sb", 0.875, 0.125, 0.2314], ["Sb", 0.625, 0.875, 0.2314], ["Sb", 0.875, 0.625, 0.2314], ["In", 0.0, 0.25, 0.1851], ["In", 0.25, 0.0, 0.1851], ["In", 0.0, 0.75, 0.1851], ["In", 0.25, 0.5, 0.1851], ["In", 0.5, 0.25, 0.1851], ["In", 0.75, 0.0, 0.1851], ["In", 0.5, 0.75, 0.1851], ["In", 0.75, 0.5, 0.1851], ["Sb", 0.125, 0.125, 0.1388], ["Sb", 0.375, 0.375, 0.1388], ["Sb", 0.125, 0.625, 0.1388], ["Sb", 0.375, 0.875, 0.1388], ["Sb", 0.625, 0.125, 0.1388], ["Sb", 0.875, 0.375, 0.1388], ["Sb", 0.625, 0.625, 0.1388], ["Sb", 0.875, 0.875, 0.1388], ["In", 0.987, 0.0145, 0.0945], ["In", 0.2564, 0.2463, 0.0917], ["In", 0.0007, 0.4969, 0.0917], ["In", 0.2593, 0.7451, 0.0942], ["In", 0.5106, 0.9934, 0.0928], ["In", 0.7413, 0.2555, 0.0911], ["In", 0.4991, 0.5013, 0.0913], ["In", 0.7509, 0.749, 0.0936], ["Sb", 0.1179, 0.3601, 0.046], ["Sb", 0.3961, 0.1275, 0.0485], ["Sb", 0.1285, 0.8863, 0.0584], ["Sb", 0.3882, 0.637, 0.0433], ["Sb", 0.6168, 0.3791, 0.0397], ["Sb", 0.8624, 0.1269, 0.0446], ["Sb", 0.6354, 0.8704, 0.0445], ["Sb", 0.8693, 0.6236, 0.0475], ["In", 0.9668, 0.2655, 0.9975], ["In", 0.2314, 0.0261, 0.0154], ["In", 0.0155, 0.7547, 0.0158], ["In", 0.211, 0.5376, 0.0213], ["In", 0.4775, 0.2602, 0.9914], ["In", 0.762, 0.9816, 0.9951], ["In", 0.5221, 0.7567, 0.9918], ["In", 0.7746, 0.4816, 0.9977], ["Al", 0.7839, 0.379, 0.5345], ["O", 0.3822, 0.4709, 0.9194], ["O", 0.9794, 0.5975, 0.9156], ["O", 0.2806, 0.9631, 0.5605], ["O", 0.3913, 0.6743, 0.8825], ["O", 0.9198, 0.9243, 0.7148], ["O", 0.5694, 0.1978, 0.4677], ["Al", 0.5975, 0.1292, 0.9265], ["O", 0.269, 0.3506, 0.8752], ["Mg", 0.3926, 0.3245, 0.9049], ["O", 0.3254, 0.4287, 0.7], ["O", 0.3947, 0.166, 0.5915], ["Mg", 0.4753, 0.6233, 0.5449], ["O", 0.896, 0.272, 0.7121], ["Mg", 0.227, 0.422, 0.741], ["O", 0.5273, 0.894, 0.7669], ["O", 0.8231, 0.0924, 0.7501], ["O", 0.3498, 0.1415, 0.5137], ["Al", 0.0606, 0.5811, 0.6364], ["Al", 0.8586, 0.5065, 0.829], ["O", 0.1256, 0.3155, 0.7369], ["Mg", 0.7018, 0.5591, 0.5868], ["Mg", 0.0593, 0.8497, 0.8567], ["O", 0.9609, 0.2607, 0.6378], ["Al", 0.5851, 0.5986, 0.7746], ["Mg", 0.8064, 0.7605, 0.6327], ["O", 0.6177, 0.6662, 0.9633], ["O", 0.6416, 0.1438, 0.8794], ["O", 0.4873, 0.5155, 0.505], ["Al", 0.2577, 0.0013, 0.74], ["O", 0.9363, 0.8109, 0.651], ["O", 0.0633, 0.9985, 0.6565], ["O", 0.6657, 0.5089, 0.6364], ["O", 0.0244, 0.6438, 0.679], ["Al", 0.9718, 0.8843, 0.9294], ["O", 0.9993, 0.8406, 0.8053], ["O", 0.2998, 0.0734, 0.8744], ["Mg", 0.2925, 0.1569, 0.6678], ["Mg", 0.6872, 0.8742, 0.785], ["O", 0.6142, 0.3645, 0.8669], ["O", 0.4029, 0.2544, 0.6677], ["O", 0.0201, 0.5505, 0.5231], ["O", 0.1338, 0.5042, 0.8617], ["O", 0.5629, 0.1647, 0.5447], ["O", 0.312, 0.7006, 0.7151], ["Al", 0.4298, 0.6867, 0.6245], ["O", 0.4706, 0.7667, 0.5333], ["Al", 0.2374, 0.8091, 0.8164], ["Al", 0.806, 0.9979, 0.7153], ["O", 0.5525, 0.7295, 0.6138], ["Mg", 0.6059, 0.6339, 0.6586], ["Mg", 0.7269, 0.0418, 0.8543], ["Mg", 0.4304, 0.4589, 0.7883], ["O", 0.7007, 0.8754, 0.6387], ["Mg", 0.0056, 0.3742, 0.7721], ["Mg", 0.0061, 0.348, 0.6837], ["Mg", 0.2699, 0.0152, 0.5063], ["Mg", 0.2544, 0.9027, 0.6538], ["Mg", 0.3406, 0.8323, 0.5371], ["Mg", 0.9199, 0.4599, 0.9255], ["Mg", 0.6479, 0.1945, 0.6938], ["O", 0.305, 0.8816, 0.4877], ["O", 0.5533, 0.9644, 0.5088], ["O", 0.014, 0.0529, 0.8185], ["O", 0.2056, 0.7517, 0.774], ["O", 0.0526, 0.9726, 0.897], ["O", 0.1264, 0.9739, 0.7504], ["O", 0.2847, 0.0335, 0.9555], ["Mg", 0.2346, 0.4871, 0.9038], ["Al", 0.4369, 0.9247, 0.8015], ["O", 0.9588, 0.8006, 0.8912], ["O", 0.2497, 0.1194, 0.7185], ["O", 0.1527, 0.6553, 0.4767], ["Mg", 0.6938, 0.0297, 0.6334], ["Mg", 0.2151, 0.4103, 0.8289], ["Al", 0.2314, 0.7396, 0.6053], ["O", 0.7315, 0.6908, 0.8899], ["O", 0.572, 0.2603, 0.9422], ["O", 0.3259, 0.0293, 0.6402], ["Al", 0.4802, 0.2243, 0.6276], ["O", 0.2154, 0.7552, 0.5561], ["O", 0.7727, 0.0809, 0.6766], ["Al", 0.4343, 0.0826, 0.8736], ["Al", 0.6833, 0.4183, 0.6737], ["Mg", 0.4775, 0.0096, 0.6469], ["Mg", 0.683, 0.2459, 0.602], ["Al", 0.5742, 0.9779, 0.7308], ["Mg", 0.1509, 0.6359, 0.5302], ["Al", 0.0367, 0.4092, 0.8653], ["Al", 0.6031, 0.485, 0.8436], ["Al", 0.4376, 0.3541, 0.7018], ["Mg", 0.4248, 0.8155, 0.7102], ["O", 0.5934, 0.4614, 0.7911], ["O", 0.592, 0.1061, 0.7334], ["O", 0.891, 0.7007, 0.7327], ["O", 0.8729, 0.4371, 0.7885], ["O", 0.4708, 0.0004, 0.8389], ["O", 0.4515, 0.5958, 0.7629], ["Mg", 0.1119, 0.171, 0.5458], ["Al", 0.2093, 0.7847, 0.7254], ["O", 0.9726, 0.5958, 0.6013], ["Mg", 0.8232, 0.3944, 0.7378], ["O", 0.1709, 0.1647, 0.9979], ["O", 0.4547, 0.5763, 0.6503], ["O", 0.1671, 0.1767, 0.9185], ["O", 0.4679, 0.3441, 0.7509], ["O", 0.016, 0.1869, 0.8688], ["Al", 0.5813, 0.2411, 0.8518], ["O", 0.8962, 0.3968, 0.9769], ["Al", 0.977, 0.0571, 0.8659], ["Mg", 0.9007, 0.7354, 0.7917], ["Al", 0.248, 0.1712, 0.9578], ["O", 0.6856, 0.6465, 0.7508], ["Al", 0.2965, 0.067, 0.5921], ["O", 0.7217, 0.2942, 0.6563], ["O", 0.0953, 0.4665, 0.663], ["Mg", 0.0707, 0.1483, 0.6299], ["O", 0.0398, 0.8068, 0.9612], ["Al", 0.3865, 0.9474, 0.9392], ["O", 0.5405, 0.9619, 0.6018], ["Mg", 0.6452, 0.8162, 0.6887], ["O", 0.4266, 0.3346, 0.5383], ["Al", 0.1403, 0.1982, 0.7153], ["O", 0.0685, 0.8968, 0.5122], ["Mg", 0.2907, 0.3676, 0.5562], ["O", 0.6894, 0.3046, 0.7353], ["Al", 0.9471, 0.9056, 0.5339], ["Mg", 0.0681, 0.6312, 0.867], ["Al", 0.778, 0.6276, 0.7165], ["O", 0.5677, 0.1341, 0.6467], ["Mg", 0.2024, 0.9987, 0.907], ["O", 0.952, 0.1875, 0.9458], ["Mg", 0.2713, 0.6147, 0.7621], ["O", 0.6934, 0.0084, 0.8056], ["O", 0.1824, 0.2982, 0.5277], ["Al", 0.2764, 0.7369, 0.8967], ["O", 0.9068, 0.0217, 0.5153], ["Al", 0.2698, 0.5378, 0.5928], ["O", 0.1789, 0.1271, 0.5924], ["O", 0.4619, 0.5142, 0.8419], ["O", 0.5123, 0.9295, 0.6907], ["Mg", 0.8437, 0.0888, 0.932], ["O", 0.557, 0.5172, 0.572], ["O", 0.285, 0.8966, 0.7097], ["O", 0.1741, 0.9268, 0.8249], ["O", 0.1884, 0.1742, 0.8186], ["Al", 0.532, 0.4215, 0.538], ["O", 0.7672, 0.7746, 0.8135], ["O", 0.1835, 0.6179, 0.6184], ["O", 0.2072, 0.6393, 0.9197], ["O", 0.7415, 0.4993, 0.9389], ["O", 0.3524, 0.254, 0.9539], ["O", 0.0773, 0.3452, 0.8241], ["Mg", 0.6132, 0.0278, 0.5578], ["Al", 0.6704, 0.6128, 0.9238], ["O", 0.1552, 0.553, 0.738], ["O", 0.285, 0.473, 0.7881], ["O", 0.9955, 0.4002, 0.5726], ["Mg", 0.4412, 0.6807, 0.8292], ["O", 0.163, 0.2378, 0.6668], ["Al", 0.0574, 0.2023, 0.8191], ["O", 0.2965, 0.4166, 0.6094], ["O", 0.3367, 0.7825, 0.6333], ["O", 0.1503, 0.8415, 0.6198], ["O", 0.8531, 0.0468, 0.8803], ["O", 0.5802, 0.5406, 0.8973], ["Al", 0.4462, 0.5527, 0.8902], ["Mg", 0.8429, 0.1269, 0.5484], ["O", 0.858, 0.8106, 0.5193], ["O", 0.8656, 0.3747, 0.4955], ["Al", 0.4357, 0.2012, 0.5444], ["O", 0.6471, 0.3571, 0.5245], ["O", 0.7379, 0.6975, 0.676], ["Al", 0.5958, 0.3337, 0.768], ["O", 0.0307, 0.1163, 0.7171], ["O", 0.0919, 0.8253, 0.7049], ["O", 0.99, 0.9083, 0.5812], ["O", 0.1816, 0.7469, 0.857], ["O", 0.0493, 0.3649, 0.9127], ["O", 0.7293, 0.5448, 0.8385], ["Mg", 0.0962, 0.4187, 0.5331], ["Al", 0.9686, 0.7647, 0.6974], ["O", 0.3357, 0.9932, 0.7789], ["Al", 0.0649, 0.9495, 0.7936], ["Mg", 0.14, 0.8892, 0.5611], ["O", 0.5274, 0.7185, 0.6951], ["O", 0.8791, 0.9541, 0.955], ["O", 0.807, 0.5016, 0.5543], ["O", 0.4417, 0.8755, 0.9731], ["O", 0.7594, 0.1883, 0.5077], ["O", 0.2172, 0.5059, 0.5486], ["O", 0.9278, 0.6283, 0.8348], ["Al", 0.9254, 0.1729, 0.7431], ["Mg", 0.5225, 0.4566, 0.6247], ["O", 0.7309, 0.0966, 0.5865], ["Mg", 0.0818, 0.6649, 0.9465], ["Al", 0.0241, 0.8899, 0.6284], ["O", 0.7006, 0.0791, 0.9525], ["Mg", 0.261, 0.049, 0.8215], ["O", 0.6126, 0.2403, 0.8041], ["Al", 0.0558, 0.539, 0.708], ["Mg", 0.8425, 0.2127, 0.6663], ["O", 0.9794, 0.1781, 0.5692], ["O", 0.547, 0.3177, 0.6041], ["O", 0.8064, 0.2989, 0.5749], ["O", 0.3721, 0.8099, 0.8172], ["O", 0.1031, 0.6277, 0.999], ["O", 0.7598, 0.6984, 0.5851], ["Al", 0.0445, 0.2319, 0.9145], ["O", 0.548, 0.4041, 0.6814], ["O", 0.481, 0.046, 0.9203], ["O", 0.9071, 0.4397, 0.8687], ["Mg", 0.6887, 0.1305, 0.7748], ["Al", 0.7064, 0.6819, 0.8397], ["Al", 0.6078, 0.8475, 0.6041], ["Mg", 0.8802, 0.6806, 0.8872], ["O", 0.3639, 0.6315, 0.5848], ["O", 0.7003, 0.9157, 0.7275], ["O", 0.7603, 0.4948, 0.7043], ["Al", 0.7517, 0.768, 0.5445], ["Mg", 0.2355, 0.2103, 0.869], ["O", 0.1464, 0.1029, 0.4958], ["Mg", 0.6375, 0.3944, 0.9195], ["O", 0.4546, 0.2169, 0.8688], ["Al", 0.9381, 0.5222, 0.5631], ["O", 0.9687, 0.4515, 0.7231], ["O", 0.6627, 0.8654, 0.5582], ["Al", 0.5746, 0.8358, 0.5188], ["Mg", 0.4247, 0.6028, 0.704], ["O", 0.6698, 0.7435, 0.5041], ["O", 0.9718, 0.2284, 0.783], ["Al", 0.9357, 0.2911, 0.5898], ["Al", 0.042, 0.9753, 0.7069], ["Mg", 0.2313, 0.3847, 0.6577], ["Al", 0.6332, 0.2243, 0.5089], ["O", 0.2977, 0.8686, 0.911], ["O", 0.5836, 0.6687, 0.8192]]}, "structure_after_r2scan": {"lattice_angstrom": [[13.113, 0.0, 0.0], [0.0, 13.113, 0.0], [0.0, 0.0, 35.422]], "sites_fractional": [["In", 0.0106, 0.9955, 0.4735], ["In", 0.228, 0.2109, 0.4773], ["In", 0.0209, 0.5389, 0.464], ["In", 0.22, 0.7583, 0.4549], ["In", 0.5103, 0.0282, 0.4588], ["In", 0.7978, 0.253, 0.4591], ["In", 0.4977, 0.506, 0.4538], ["In", 0.7698, 0.7692, 0.4616], ["Sb", 0.132, 0.3752, 0.4261], ["Sb", 0.3557, 0.1238, 0.4168], ["Sb", 0.1014, 0.8829, 0.4112], ["Sb", 0.3719, 0.64, 0.4148], ["Sb", 0.6294, 0.3622, 0.4195], ["Sb", 0.9025, 0.1186, 0.4155], ["Sb", 0.6362, 0.8896, 0.4155], ["Sb", 0.8704, 0.6226, 0.4173], ["In", 0.0123, 0.2607, 0.3717], ["In", 0.2441, 0.9958, 0.3693], ["In", 0.9919, 0.7436, 0.3685], ["In", 0.2506, 0.4978, 0.3728], ["In", 0.494, 0.2461, 0.3728], ["In", 0.7611, 0.0102, 0.3695], ["In", 0.5088, 0.7571, 0.3705], ["In", 0.7396, 0.4919, 0.3709], ["Sb", 0.125, 0.125, 0.3239], ["Sb", 0.375, 0.375, 0.3239], ["Sb", 0.125, 0.625, 0.3239], ["Sb", 0.375, 0.875, 0.3239], ["Sb", 0.625, 0.125, 0.3239], ["Sb", 0.875, 0.375, 0.3239], ["Sb", 0.625, 0.625, 0.3239], ["Sb", 0.875, 0.875, 0.3239], ["In", 0.0, 0.0, 0.2776], ["In", 0.25, 0.25, 0.2776], ["In", 0.0, 0.5, 0.2776], ["In", 0.25, 0.75, 0.2776], ["In", 0.5, 0.0, 0.2776], ["In", 0.75, 0.25, 0.2776], ["In", 0.5, 0.5, 0.2776], ["In", 0.75, 0.75, 0.2776], ["Sb", 0.125, 0.375, 0.2314], ["Sb", 0.375, 0.125, 0.2314], ["Sb", 0.125, 0.875, 0.2314], ["Sb", 0.375, 0.625, 0.2314], ["Sb", 0.625, 0.375, 0.2314], ["Sb", 0.875, 0.125, 0.2314], ["Sb", 0.625, 0.875, 0.2314], ["Sb", 0.875, 0.625, 0.2314], ["In", 0.0, 0.25, 0.1851], ["In", 0.25, 0.0, 0.1851], ["In", 0.0, 0.75, 0.1851], ["In", 0.25, 0.5, 0.1851], ["In", 0.5, 0.25, 0.1851], ["In", 0.75, 0.0, 0.1851], ["In", 0.5, 0.75, 0.1851], ["In", 0.75, 0.5, 0.1851], ["Sb", 0.125, 0.125, 0.1388], ["Sb", 0.375, 0.375, 0.1388], ["Sb", 0.125, 0.625, 0.1388], ["Sb", 0.375, 0.875, 0.1388], ["Sb", 0.625, 0.125, 0.1388], ["Sb", 0.875, 0.375, 0.1388], ["Sb", 0.625, 0.625, 0.1388], ["Sb", 0.875, 0.875, 0.1388], ["In", 0.9895, 0.0114, 0.0943], ["In", 0.2569, 0.2433, 0.091], ["In", 0.0044, 0.4921, 0.0901], ["In", 0.2611, 0.7412, 0.0946], ["In", 0.5162, 0.9872, 0.0938], ["In", 0.741, 0.2529, 0.0906], ["In", 0.5019, 0.4969, 0.0908], ["In", 0.7562, 0.7425, 0.0937], ["Sb", 0.1175, 0.35, 0.0427], ["Sb", 0.3993, 0.1191, 0.0496], ["Sb", 0.1231, 0.8732, 0.058], ["Sb", 0.3842, 0.6276, 0.0428], ["Sb", 0.6101, 0.3688, 0.0379], ["Sb", 0.8552, 0.1158, 0.0448], ["Sb", 0.6287, 0.8539, 0.0454], ["Sb", 0.8659, 0.6138, 0.0453], ["In", 0.9516, 0.2603, 0.9987], ["In", 0.2408, 0.0063, 0.0188], ["In", 0.0135, 0.742, 0.014], ["In", 0.2118, 0.5262, 0.0162], ["In", 0.4721, 0.243, 0.9892], ["In", 0.75, 0.9669, 0.9966], ["In", 0.5217, 0.7327, 0.992], ["In", 0.7609, 0.4759, 0.9952], ["Al", 0.7649, 0.3585, 0.5353], ["O", 0.3638, 0.4384, 0.9173], ["O", 0.9655, 0.5802, 0.9123], ["O", 0.2641, 0.9411, 0.56], ["O", 0.3779, 0.6436, 0.8823], ["O", 0.8967, 0.8932, 0.7133], ["O", 0.5638, 0.1753, 0.464], ["Al", 0.5866, 0.1057, 0.9253], ["O", 0.2469, 0.3149, 0.8753], ["Mg", 0.3738, 0.2931, 0.9027], ["O", 0.3075, 0.3976, 0.7007], ["O", 0.3775, 0.1393, 0.5909], ["Mg", 0.4694, 0.6116, 0.555], ["O", 0.8779, 0.2393, 0.7112], ["Mg", 0.2095, 0.3858, 0.7426], ["O", 0.5193, 0.87, 0.7707], ["O", 0.8017, 0.0617, 0.7485], ["O", 0.331, 0.1233, 0.5137], ["Al", 0.046, 0.5541, 0.6368], ["Al", 0.8436, 0.4774, 0.8282], ["O", 0.1114, 0.2787, 0.7391], ["Mg", 0.6861, 0.5327, 0.5924], ["Mg", 0.0441, 0.8228, 0.8591], ["O", 0.9437, 0.2258, 0.636], ["Al", 0.5558, 0.5651, 0.7696], ["Mg", 0.7902, 0.7309, 0.6311], ["O", 0.6187, 0.6428, 0.9628], ["O", 0.6335, 0.1189, 0.8784], ["O", 0.4734, 0.5016, 0.5094], ["Al", 0.2349, 0.9659, 0.7396], ["O", 0.9212, 0.7767, 0.6505], ["O", 0.0576, 0.9579, 0.6578], ["O", 0.6507, 0.4727, 0.6413], ["O", 0.0051, 0.6093, 0.6803], ["Al", 0.9548, 0.8659, 0.93], ["O", 0.987, 0.8112, 0.8072], ["O", 0.2806, 0.0516, 0.8785], ["Mg", 0.2753, 0.1254, 0.6694], ["Mg", 0.6705, 0.8491, 0.7843], ["O", 0.6049, 0.3374, 0.8643], ["O", 0.3831, 0.224, 0.6678], ["O", 0.0083, 0.5276, 0.5244], ["O", 0.1185, 0.4737, 0.8597], ["O", 0.5447, 0.1376, 0.541], ["O", 0.2861, 0.6645, 0.7123], ["Al", 0.4317, 0.6666, 0.6325], ["O", 0.4544, 0.7402, 0.5273], ["Al", 0.2213, 0.7791, 0.817], ["Al", 0.7842, 0.967, 0.7136], ["O", 0.5288, 0.6983, 0.6], ["Mg", 0.5902, 0.5821, 0.6741], ["Mg", 0.7243, 0.0169, 0.8566], ["Mg", 0.4115, 0.423, 0.788], ["O", 0.6816, 0.8442, 0.6357], ["Mg", 0.9909, 0.3395, 0.7722], ["Mg", 0.9877, 0.3154, 0.6817], ["Mg", 0.253, 0.9958, 0.5067], ["Mg", 0.2205, 0.8839, 0.6537], ["Mg", 0.3297, 0.8117, 0.5356], ["Mg", 0.904, 0.443, 0.9241], ["Mg", 0.6306, 0.1561, 0.6922], ["O", 0.2908, 0.8653, 0.4871], ["O", 0.5404, 0.9382, 0.5057], ["O", 0.9988, 0.0244, 0.821], ["O", 0.1909, 0.7193, 0.7747], ["O", 0.0438, 0.9475, 0.8994], ["O", 0.1036, 0.9441, 0.7513], ["O", 0.28, 0.0064, 0.9574], ["Mg", 0.2155, 0.4546, 0.9036], ["Al", 0.4174, 0.8935, 0.8005], ["O", 0.9278, 0.7909, 0.8906], ["O", 0.2291, 0.0843, 0.7185], ["O", 0.1419, 0.636, 0.4779], ["Mg", 0.6728, 0.9989, 0.6306], ["Mg", 0.1987, 0.3733, 0.8288], ["Al", 0.2331, 0.7095, 0.6064], ["O", 0.7119, 0.6645, 0.8852], ["O", 0.5653, 0.2375, 0.9404], ["O", 0.3041, 0.003, 0.6393], ["Al", 0.462, 0.1926, 0.628], ["O", 0.2109, 0.7302, 0.5564], ["O", 0.7532, 0.0477, 0.6744], ["Al", 0.4146, 0.0613, 0.8742], ["Al", 0.6664, 0.3765, 0.6789], ["Mg", 0.4551, 0.9748, 0.6451], ["Mg", 0.6672, 0.2185, 0.6017], ["Al", 0.5497, 0.9466, 0.7306], ["Mg", 0.1445, 0.6122, 0.5316], ["Al", 0.0214, 0.3788, 0.8647], ["Al", 0.588, 0.4541, 0.8399], ["Al", 0.4193, 0.319, 0.7024], ["Mg", 0.3861, 0.7827, 0.6951], ["O", 0.5738, 0.431, 0.7879], ["O", 0.5779, 0.074, 0.7339], ["O", 0.8682, 0.6689, 0.7333], ["O", 0.8594, 0.4053, 0.7884], ["O", 0.4286, 0.9813, 0.8365], ["O", 0.4237, 0.5561, 0.7581], ["Mg", 0.0951, 0.1505, 0.5455], ["Al", 0.1866, 0.7492, 0.7255], ["O", 0.9578, 0.5702, 0.6021], ["Mg", 0.8119, 0.365, 0.7376], ["O", 0.1783, 0.1434, 0.0026], ["O", 0.4403, 0.5416, 0.6529], ["O", 0.1519, 0.1551, 0.9244], ["O", 0.4479, 0.3063, 0.7512], ["O", 0.0181, 0.1608, 0.871], ["Al", 0.5719, 0.2134, 0.8501], ["O", 0.8854, 0.3903, 0.977], ["Al", 0.971, 0.0332, 0.8691], ["Mg", 0.8882, 0.7092, 0.7908], ["Al", 0.2425, 0.1458, 0.9599], ["O", 0.6362, 0.61, 0.7357], ["Al", 0.2767, 0.0438, 0.5919], ["O", 0.7036, 0.258, 0.656], ["O", 0.0797, 0.4351, 0.6624], ["Mg", 0.0565, 0.1166, 0.6321], ["O", 0.0286, 0.7843, 0.9581], ["Al", 0.3801, 0.921, 0.9389], ["O", 0.524, 0.9315, 0.6], ["Mg", 0.6304, 0.7869, 0.6846], ["O", 0.4123, 0.3122, 0.5383], ["Al", 0.1207, 0.1634, 0.7163], ["O", 0.056, 0.8738, 0.5123], ["Mg", 0.2778, 0.3448, 0.5574], ["O", 0.6684, 0.2881, 0.7295], ["Al", 0.934, 0.878, 0.5338], ["Mg", 0.0498, 0.5991, 0.863], ["Al", 0.7608, 0.5974, 0.7149], ["O", 0.5458, 0.0994, 0.6468], ["Mg", 0.1926, 0.966, 0.9109], ["O", 0.9358, 0.1755, 0.9481], ["Mg", 0.2548, 0.582, 0.7635], ["O", 0.6848, 0.9765, 0.8094], ["O", 0.1681, 0.278, 0.5284], ["Al", 0.2639, 0.7066, 0.8977], ["O", 0.8881, 0.9908, 0.5135], ["Al", 0.2579, 0.5127, 0.5964], ["O", 0.1586, 0.1032, 0.5924], ["O", 0.4485, 0.4842, 0.8408], ["O", 0.4774, 0.9063, 0.6925], ["Mg", 0.8329, 0.0729, 0.9348], ["O", 0.5433, 0.4873, 0.5756], ["O", 0.2545, 0.863, 0.7082], ["O", 0.1622, 0.8984, 0.8261], ["O", 0.1753, 0.1398, 0.8178], ["Al", 0.5163, 0.4009, 0.5393], ["O", 0.748, 0.738, 0.807], ["O", 0.1692, 0.5924, 0.6207], ["O", 0.1979, 0.6074, 0.9211], ["O", 0.7337, 0.4777, 0.9352], ["O", 0.347, 0.2269, 0.9528], ["O", 0.0601, 0.3118, 0.8238], ["Mg", 0.5944, 0.0006, 0.5555], ["Al", 0.6569, 0.5878, 0.921], ["O", 0.1415, 0.5176, 0.7378], ["O", 0.2677, 0.4382, 0.7889], ["O", 0.9783, 0.3746, 0.5733], ["Mg", 0.4282, 0.6531, 0.8303], ["O", 0.1443, 0.207, 0.668], ["Al", 0.0444, 0.1686, 0.8179], ["O", 0.2815, 0.3887, 0.6111], ["O", 0.3269, 0.7629, 0.6388], ["O", 0.137, 0.8063, 0.6181], ["O", 0.8473, 0.0307, 0.8835], ["O", 0.5641, 0.5119, 0.8977], ["Al", 0.4307, 0.5207, 0.8895], ["Mg", 0.8242, 0.0997, 0.5455], ["O", 0.8456, 0.7823, 0.5184], ["O", 0.8447, 0.3609, 0.4957], ["Al", 0.4196, 0.1784, 0.5444], ["O", 0.629, 0.3345, 0.5241], ["O", 0.7244, 0.6673, 0.6744], ["Al", 0.5788, 0.3026, 0.7653], ["O", 0.0096, 0.083, 0.7151], ["O", 0.0663, 0.7897, 0.7082], ["O", 0.9753, 0.8791, 0.5813], ["O", 0.1662, 0.7174, 0.8585], ["O", 0.0368, 0.3443, 0.913], ["O", 0.7126, 0.5143, 0.8352], ["Mg", 0.0843, 0.3981, 0.5364], ["Al", 0.9474, 0.7297, 0.6973], ["O", 0.3158, 0.9547, 0.7768], ["Al", 0.0515, 0.9215, 0.796], ["Mg", 0.1283, 0.8584, 0.5611], ["O", 0.5042, 0.7089, 0.6756], ["O", 0.8691, 0.9377, 0.9578], ["O", 0.7898, 0.4779, 0.5568], ["O", 0.4477, 0.8514, 0.97], ["O", 0.7448, 0.169, 0.5058], ["O", 0.2068, 0.4833, 0.5512], ["O", 0.91, 0.6011, 0.8333], ["Al", 0.9066, 0.1397, 0.7422], ["Mg", 0.5111, 0.4242, 0.6267], ["O", 0.7114, 0.0696, 0.5843], ["Mg", 0.0688, 0.6408, 0.9447], ["Al", 0.0111, 0.8526, 0.6279], ["O", 0.6884, 0.0579, 0.9526], ["Mg", 0.2598, 0.0192, 0.823], ["O", 0.6026, 0.2119, 0.8018], ["Al", 0.0416, 0.5036, 0.7078], ["Mg", 0.8251, 0.1788, 0.6652], ["O", 0.9579, 0.1558, 0.5636], ["O", 0.5301, 0.285, 0.6049], ["O", 0.7876, 0.2754, 0.5747], ["O", 0.3567, 0.7784, 0.8176], ["O", 0.0956, 0.6117, 0.9977], ["O", 0.7441, 0.6718, 0.5837], ["Al", 0.0328, 0.2118, 0.9178], ["O", 0.528, 0.372, 0.683], ["O", 0.4708, 0.0217, 0.9185], ["O", 0.8929, 0.4128, 0.8679], ["Mg", 0.6711, 0.0916, 0.7765], ["Al", 0.6885, 0.6498, 0.8353], ["Al", 0.5907, 0.8153, 0.6002], ["Mg", 0.8628, 0.6639, 0.8851], ["O", 0.3459, 0.614, 0.5923], ["O", 0.6774, 0.8856, 0.725], ["O", 0.7498, 0.4648, 0.7049], ["Al", 0.7366, 0.7391, 0.5426], ["Mg", 0.2007, 0.1768, 0.871], ["O", 0.1309, 0.0848, 0.4953], ["Mg", 0.6271, 0.3704, 0.9171], ["O", 0.4454, 0.1917, 0.8672], ["Al", 0.9215, 0.4976, 0.564], ["O", 0.9565, 0.4148, 0.723], ["O", 0.6482, 0.8384, 0.555], ["Al", 0.5603, 0.809, 0.5154], ["Mg", 0.3687, 0.5424, 0.7005], ["O", 0.6578, 0.7183, 0.5005], ["O", 0.9553, 0.1927, 0.7825], ["Al", 0.9173, 0.2631, 0.5882], ["Al", 0.0217, 0.9385, 0.708], ["Mg", 0.2128, 0.3511, 0.6576], ["Al", 0.6175, 0.2025, 0.5073], ["O", 0.2883, 0.8387, 0.9124], ["O", 0.5662, 0.6353, 0.8136]]}, "definitions": "The barrier for holes is the channel's valence edge less the insulator's, and that for electrons is the insulator's conduction edge less the channel's. By our own rule, the glass's valence edge passes over one filled level for every 20 anions, which in oxides usually puts it 0.2 to 0.7 eV under the highest, and with nitrogen can put it further. Its conduction edge passes over up to as many empty levels that are spread over fewer than ten atoms.", "notes_on_the_results": {"caveats": ["The channel has next to no gap in this calculation, and any that the real one has would lower the barrier for electrons."]}, "run_times": ["r²SCAN and HSE06 on the channel's crystal in our DFT code (8 atoms): 59 s on 16 vCPUs (AMD EPYC).", "melt, quench and vibrations of the glass with PET-MAD, 6 runs (126 atoms): 1,269 to 2,663 s each on 4 vCPUs (AMD EPYC, Intel Xeon).", "r²SCAN relaxation of the glass in our DFT code, 6 runs (126 atoms): 90 to 244 s each on 16 vCPUs (AMD EPYC, Intel Xeon).", "levels of the glass in our DFT code, once with HSE06 and twice with dielectric-dependent PBE0, 6 runs (126 atoms): 185 to 324 s each on 16 vCPUs (AMD EPYC).", "melt and quench of the insulator on the channel with PET-MAD, 10 runs (325 atoms): 1,461 to 1,950 s each on 16 vCPUs (AMD EPYC, Intel Xeon).", "r²SCAN relaxation of the stack in our DFT code, 10 runs (325 atoms): 533 to 890 s each on 16 vCPUs (AMD EPYC, Intel Xeon)."]}